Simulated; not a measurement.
{"fragment": "CH3C(O)CHC(CH)O", "formula": "C5H5O2", "face": "CoSi₂(111)", "about": "Part of a network of reactions for the thermal atomic layer deposition of CoSi2 on itself. The slab was cut from the crystal at rev-vdW-DF2's lattice (a = 5.349 Å), and is 10.7 Å thick, with its lowest 50% of atoms held and Si outermost. In rev-vdW-DF2 it had the lowest surface energy of 18 endings of 9 low-index faces that aren't polar, each in its smallest cell, at chemical potentials midway between those of the film's equilibria with its two neighbouring solids. In rev-vdW-DF2's tests of this slab with Cl, CO and an adatom, a finer k-mesh than the energies' moved an energy of adsorption by up to 0.02 eV (1.6%), a wider cell (where the site was the same) by 0.01 eV (1.2%), and more held layers by 0.09 eV (7.5%), where the percentages are of those energies' mean size.", "method": "Plane-wave PAW DFT. rev-vdW-DF2 made the structures and vibrations, from starts that learned potentials proposed, and r²SCAN+rVV10, optB88-vdW and RPBE are single points on those structures. optB88-vdW is close kin to rev-vdW-DF2, so their agreement shows little, and RPBE has no dispersion, so it binds large fragments too weakly. A star marks what is adsorbed. Each fragment is alone in its cell on a clean face, where a film that grows is crowded and rough. Energies are electronic, with no zero-point energy unless they say so. The slab is Co36Si72, with its lowest 54 atoms held, in a cell of 1.12 nm² by 30 Å, with a dipole correction. Its k-mesh is 2×2 shifted for structures and 3×3 shifted for energies, which are extrapolated from a Gaussian smearing of 0.2 eV. Each energy had a search for lower electronic states. rev-vdW-DF2's also tested for a magnet, and the other methods have spin only where it found one. Free molecules and solids were relaxed in rev-vdW-DF2 too, in cells and meshes of their own, and each method has one cutoff for them and the slab. Atoms count as bonded within 1.22 times the sum of their covalent radii plus 0.1 Å, and hollows of different stacking aren't told apart. Wavenumbers are with the slab held still, so by the reduced mass the stretch of a bond to one of its atoms is too low, by up to about half where that atom is much the lighter.", "search": "The learned potential PET-MAD relaxed 112 starts, which were made by docking it at random sites. It then tried 96 changes to the lowest. Another learned potential relaxed 144 more starts. DFT relaxed 3 of the proposed structures.", "known_errors": ["Against 9 binding energies of H, O and small molecules on Ru, Rh and Ir, derived from measurements, the mean absolute error was 0.33 eV (29% of the mean size) in rev-vdW-DF2, 0.49 (43%) in r²SCAN+rVV10, 0.33 (29%) in optB88-vdW and 0.29 (25%) in RPBE. In rev-vdW-DF2, all of them were too strong. RPBE's error is mostly that of NH₃ and two alkanes, which it binds too weakly or not at all. In rev-vdW-DF2, 7 differences between them of over 0.2 eV (0.61 on average) were 25% off, and 100% had the right sign. So rev-vdW-DF2 missed our pass mark (0.2 eV and 25%, with differences under 50% off and 85% right in sign). Trends between faces are barely tested. No measured case had a halogen, a precursor or a large ligand, or was on Mo or a compound.", "A random 75 early fragments were searched again, about three times as hard and from another seed. In rev-vdW-DF2 that found a state over 0.1 eV lower (3% of a mean formation energy) in 6 of them, by at most 0.8 eV. The larger ones among them had had about 50 to 65 starts on PET-MAD, where later ones have 112."], "first_starts_that_became_something_else_on_PET-MAD": {"cyclo[C(O)CH(C(CH3)(O))CH]*": 3, "cyclo[C(CH3)CHC(O)CHO]*": 2, "CH3C(O)CHCCH* + O*": 2, "CH3C(O)CHCHCO*": 1}, "formation_energy_eV": {"reaction": "5 CH4(g) + 2 H2O(g) → CH3C(O)CHC(CH)O* + 9.5 H2(g)", "rev-vdW-DF2": 4.66, "r²SCAN+rVV10": 5.14, "optB88-vdW": 4.48, "RPBE": 6.73, "range": "2.25 eV, 43% of their mean size (0.66 eV without RPBE)", "signs": "agree"}, "in_rev-vdW-DF2": {"bonded": "C to 1 Co and 1 Si; O to 1 Si (×2)", "bonds_to_the_slab_Å": {"C1–Si(s)": [1.88], "C1–Co(s)": [2.1], "O4–Si(s)": [1.72], "O12–Si(s)": [1.72]}, "own_bonds_Å": {"C1–C3": 1.41, "C3–O4": 1.37, "C3–C5": 1.44, "C5–C7": 1.36, "C7–C8": 1.49, "C7–O12": 1.34}, "bader_charge_e": -2.15, "bader_charges_e": {"C1": -0.79, "C3": 0.52, "O4": -1.31, "C5": -0.02, "C7": 0.58, "C8": 0.03, "O12": -1.35}, "work_function_eV": {"clean": 5.15, "with_it": 4.55}, "d_band_centre_of_the_bonded_atoms_when_clean_eV": -1.26, "largest_move_of_a_slab_atom_Å": 0.17, "poses_and_their_eV_above_it_on_the_structures_mesh": [["C to 1 Co and 1 Si; O to 1 Si (×2)", 0.0], ["C to 1 Co and 1 Si; O to 1 Co and 1 Si; O to 1 Si", 0.1]], "structure_Å": "C1 0.00 0.00 1.31; H2 0.58 0.83 1.72; C3 -1.28 -0.08 1.88; O4 -2.15 -1.13 1.67; C5 -1.82 0.91 2.79; H6 -2.57 0.56 3.49; C7 -1.59 2.25 2.70; C8 -2.21 3.26 3.61; H9 -2.86 3.92 3.02; H10 -1.42 3.89 4.05; H11 -2.79 2.78 4.41; O12 -0.83 2.80 1.74; Co(s) -0.80 0.29 -0.61; Si(s) 1.07 -0.98 0.12; Si(s) -2.68 -1.05 0.03; Si(s) -0.79 2.48 0.05"}, "run_times": ["a search for a fragment's poses with the learned potential PET-MAD (120 atoms): 1,606 s on 16 vCPUs (AMD EPYC).", "relaxations with a learned potential, and not DFT (120 atoms): 31 s on one shared H100.", "rev-vdW-DF2 relaxation of a slab, 4 runs (108 to 120 atoms): 32 to 274 s each on 16 vCPUs (AMD EPYC).", "rev-vdW-DF2 single point on a slab, with a search for lower electronic states, 3 runs (108 to 120 atoms): 27 to 648 s each on 16 vCPUs (AMD EPYC).", "r²SCAN+rVV10 single point on a slab, with a search for lower electronic states, 2 runs (108 to 120 atoms): 159 to 232 s each on 16 vCPUs (AMD EPYC).", "optB88-vdW single point on a slab, with a search for lower electronic states, 2 runs (108 to 120 atoms): 43 to 171 s each on 16 vCPUs (AMD EPYC, Intel Xeon).", "RPBE single point on a slab, with a search for lower electronic states, 2 runs (108 to 120 atoms): 38 to 82 s each on 16 vCPUs (AMD EPYC).", "rev-vdW-DF2 force constants of an adsorbate by finite differences in the DFT code, 2 runs (120 atoms): 772 to 929 s each on 16 vCPUs (AMD EPYC)."]}